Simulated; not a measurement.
{"formula": "CuH", "space_group": "P6_3mc", "property": "the elastic constants, and the bulk, shear and Young's moduli", "method": {"name": "small strains, starting from the crystal as relaxed in LDA", "program": "our DFT code", "run_in": "LDA", "as_run": ["Our DFT code strained the relaxed crystal, in LDA."], "in_general": "The cell is strained slightly along each independent direction, its atoms are relaxed, and the elastic constants are read from the stresses, in the ground state's own method and magnetic order. The moduli are Hill's means for a dense polycrystal at 0 K. They say how a perfect crystal gives at first, and nothing of when it yields or breaks. Our DFT code, VASP or ABINIT gives the forces and stresses, and our own scripts fit the constants to them. Outside our DFT code they also relax the atoms, and they correct VASP's stress for its cutoff."}, "notes": ["Our DFT code strained the relaxed crystal, in LDA."], "values": {"bulk_modulus_in_GPa": 141, "shear_modulus_in_GPa": 36, "Young's_modulus_in_GPa": 100}, "structure": {"cell": {"a": 2.785, "c": 4.431}, "sites": [["Cu", "2b", "1/3", "2/3", 0], ["H", "2b", "1/3", "2/3", 0.3823]], "relaxed_in": "LDA", "starting_structure": "a measured one from the Crystallography Open Database"}, "notes_on_the_results": {"notes": ["Elastic constants in GPa (atoms relaxed under strains of about 1%, x along a and y in the plane of a and b): C₁₁ = 186, C₁₂ = 118, C₁₃ = 118, C₃₃ = 187, C₄₄ = 39.1.", "A polycrystal, by Hill's mean: bulk modulus 141 GPa, shear modulus 36.2 GPa, Young's modulus 99.9 GPa, Poisson's ratio 0.38."]}, "run_times": {"this_calculation": ["Our DFT code, LDA relaxation in a fixed cell for the elastic constants, 4 runs (4 atoms, 2,250 k-points, 3 steps): 5 to 10 s each on 4 vCPUs (AMD EPYC), summing to 30 s."]}}